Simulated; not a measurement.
{"formula": "YSi", "space_group": "Cmcm", "property": "core-level shift in X-ray photoemission", "of": {"line": "Y 3d", "reference": "yttrium, in space group 194"}, "method": {"name": "r²SCAN without spin–orbit coupling, with a core electron lifted to the Fermi level on one atom in a supercell of 48 atoms, and the valence electrons relaxed (ΔSCF). Our own script subtracts the reference crystal's result", "program": "VASP 6.6.1", "known_error": "In our tests on 43 lines of metals it missed the measured shifts by 0.3 eV on average, and Pd's and Pt's in intermetallics were about 0.6 too high."}, "notes": ["A positive shift is a higher binding energy than the reference's. The initial-state part is from the level's depth in the ground state, and the screening part is positive where the hole is screened less well than in the reference. Satellites, vibrations and surfaces are left out.", "The level's depth is from the crystal's own cell, and the screening part from two runs of the supercell with the same settings, with the hole and without. There the hole's atom is a species of its own, and the others may have softer PAW files.", "The reference was calculated at its measured structure."], "structure": {"cell": {"a": 4.287, "b": 10.561, "c": 3.84}, "sites": [["Y", "4c", 0, 0.1404, 0.25], ["Si", "4c", 0, 0.4244, 0.25]], "relaxed_in": "r²SCAN", "starting_structure": "a calculated one from the Materials Project"}, "values": {"binding_energy_from_the_fermi_level_eV": 155.6, "binding_energy_shift_eV": -0.2, "initial_state_part_eV": -0.39, "screening_part_eV": 0.19, "counted_from": "the Fermi level", "reference_counted_from": "the Fermi level"}, "ground_state": {"method": "r²SCAN", "program": "our DFT code", "energy_above_hull_meV_per_atom": 0, "magnetic_order": "none"}, "run_times": {"this_property": ["VASP, r²SCAN ground state with its core levels, 2 runs: 54 s (2 atoms, 3,888 k-points) and 56 s (4 atoms, 2,496 k-points) on 16 vCPUs.", "VASP, r²SCAN ΔSCF core-level binding energy from a ground state and a core-hole run, 2 runs (3×3×3 k-mesh): 9.4 min (36 atoms) and 10 min (48 atoms) on 16 vCPUs.", "Together these used 5.7 vCPU-hours.", "Its runs, timed or not, include those on its reference."]}}